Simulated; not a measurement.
{"formula": "C2H8I2N4S2", "space_group": "C2/c", "property": "Bader charges", "method": {"name": "r²SCAN+rVV10, with Bader's analysis of the density", "program": "our DFT code", "known_error": "In our tests on over 100 crystals, our DFT code's and VASP's mean charges of an element differed by 0.01 e in the median, and by about 0.3 e at most, in perchlorates, where our DFT code's match a calculation with all the electrons."}, "notes": ["Sites are numbered by element in the order of the structure's list, and are given only where an element's atoms differ by 0.05 e or more.", "A Bader charge is not an oxidation state: in a salt it's usually smaller, and in an alloy it also counts how the atoms share the space.", "Our own script averages the atoms' charges, and gives any maximum of the density on a bond between two like atoms of a non-metal or metalloid to those atoms.", "The values leave out spin–orbit coupling.", "The remaining notes are on the crystal's structure and ground state.", "In a crystal of molecules, the gap in r²SCAN+rVV10 was typically 35 to 45% narrower than by G₀W₀ in our tests."], "caution": "The crystal's structure or ground state is in some doubt; see the notes after the results.", "values": {"mean_charges_e": {"C": 1.08, "H": 0.47, "N": -1.3, "S": -0.07, "I": -0.29}, "charges_of_unlike_sites_e": {"I1": 0.14, "I2": -0.72}, "mean_basin_volumes_Å3": {"C": 6.5, "H": 3.4, "N": 15.7, "S": 27.2, "I": 46.7}}, "structure": {"cell": {"a": 21.736, "b": 5.201, "c": 9.669, "beta": 113.52}, "sites": [["C", "8f", 0.129, 0.0688, 0.6439], ["H", "8f", 0.053, -0.0281, 0.9359], ["H", "8f", 0.059, 0.2134, 0.0665], ["H", "8f", 0.1193, 0.3867, 0.5148], ["H", "8f", 0.1872, 0.39, 0.69], ["N", "8f", 0.0775, 0.051, 0.0397], ["N", "8f", 0.1471, 0.2982, 0.614], ["S", "8f", 0.1713, 0.0938, 0.3107], ["I", "4c", 0.25, 0.25, 0], ["I", "4e", 0, 0.463, 0.25]], "relaxed_in": "r²SCAN+rVV10", "starting_structure": "a measured one from the Crystallography Open Database"}, "ground_state": {"method": "r²SCAN+rVV10", "program": "our DFT code", "energy_above_hull_meV_per_atom": 88, "magnetic_order": "none"}, "notes_on_the_results": {"notes": ["The remaining notes are on the crystal's structure and ground state.", "Learned potentials relaxed some other structures of this formula and put them higher, and DFT didn't calculate them, so one may still be lower."]}, "run_times": {"this_property": ["Our DFT code, r²SCAN+rVV10 single point with Bader charges (36 atoms, 80 k-points): 23 s on 16 vCPUs (Intel Xeon)."]}}